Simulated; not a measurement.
{"formula": "CaAg8In4", "space_group": "I4/mmm", "property": "plasma frequency and Fermi velocity", "method": {"name": "r²SCAN", "program": "The DFT code and BoltzTraP2 26.3.1", "known_error": "In our tests on 28 metals, its plasma frequencies missed the measured ones by 13% in the median and were mostly too high, most of all in the magnets Fe and FeSn, at 1.7 and 2.6 times the measured."}, "notes": ["BoltzTraP2 interpolated the bands from 1292 irreducible k-points. The sums over the Fermi surface are at 300 K, without spin–orbit coupling. The plasma frequency is Drude's, unscreened. All electrons are taken to have one mean free path λ, which isn't calculated. Correlations that make electrons heavier are left out."], "values": {"plasma_frequency_eV": 5.36, "rms_fermi_velocity_1e5_m_per_s": 8.93, "resistivity_times_mean_free_path_1e-16_ohm_m2": 16.4, "lowest_plasma_frequency_eV": 4.92, "highest_plasma_frequency_eV": 6.15, "resistivity_times_mean_free_path_along_best_axis_1e-16_ohm_m2": 12.6, "resistivity_times_mean_free_path_along_worst_axis_1e-16_ohm_m2": 19.3}, "structure": {"cell": {"a": 9.617, "c": 5.757}, "sites": [["Ca", "2a", 0, 0, 0], ["Ag", "8i", 0.3509, 0, 0], ["Ag", "8j", 0.2859, 0.5, 0], ["In", "8f", 0.25, 0.25, 0.25]], "relaxed_in": "r²SCAN", "starting_structure": "a calculated one from the Alexandria database"}, "ground_state": {"method": "r²SCAN", "program": "dft", "energy_above_hull_meV_per_atom": 80, "magnetic_order": "none"}, "notes_on_the_results": {"notes": ["The plasma frequency is 4.92 eV in the ab plane and 6.15 along c, with a root mean square of 5.36. On their own k-mesh, these sums have 0.28 states per eV and atom at the Fermi level.", "The resistivity times λ is 19.3 × 10⁻¹⁶ Ω m² in the ab plane and 12.6 along c, with a harmonic mean of 16.4."]}, "run_times": {"this_property": ["r²SCAN single point with band energies (13 atoms, 160 k-points, bands at 42 k-points): 50 s on 4 vCPUs (Intel Xeon).", "r²SCAN single point with band energies, 9 runs (13 atoms, 160 k-points): from 20 s (bands at 646 k-points) to 77 s (bands at 320 k-points) on 16 vCPUs, summing to 7.1 min.", "BoltzTraP2, band interpolation and Boltzmann transport, 5 runs (13 atoms, 8 bands): from 8 s (236 irreducible k-points) to 21 s (1,292 irreducible k-points) on 4 vCPUs (AMD EPYC), summing to 62 s.", "Together these used 2.0 vCPU-hours."]}}